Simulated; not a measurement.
{"formula": "Sc3MgAu2", "space_group": "Pmc2_1", "property": "Mössbauer parameters", "of": {"nucleus": "197Au"}, "method": {"name": "r²SCAN", "program": "dft", "known_error": "Those of linear gold(I) were 11 to 38% too small, and those of square-planar gold(III) up to 1.9 mm/s off, most of all where the measured one is near zero."}, "notes": ["Spin–orbit coupling is left out, which can move the gradients at and beside Au. In our tests it moved some heavy elements' by next to nothing, and Bi's in Bi₂Se₃ by over half.", "Where the asymmetry is near 1, the signs and Vzz's axis say little.", "The line was fitted to shifts from −1.47 to +2.45 mm/s, so one outside that range may be further off."], "structure": {"cell": {"a": 4.634, "b": 8.4, "c": 6.41}, "sites": [["Sc", "2a", 0, 0.0579, 0], ["Sc", "2a", 0, 0.3276, 0.3519], ["Sc", "2b", 0.5, 0.1812, 0.68], ["Mg", "2b", 0.5, 0.4413, 0.0447], ["Au", "2a", 0, 0.3483, 0.7744], ["Au", "2b", 0.5, 0.1414, 0.2601]], "relaxed_in": "r²SCAN", "starting_structure": "a calculated one from the Alexandria database"}, "values": {"sites": {"Au1": {"isomer_shift_mm_per_s": null, "quadrupole_splitting_mm_per_s": 1.61, "Vzz_1e21_V_per_m2": 13.3, "asymmetry": 0.96, "Vzz_axis": "at 14° to its shortest bond (to Sc)"}, "Au2": {"isomer_shift_mm_per_s": null, "quadrupole_splitting_mm_per_s": -3.04, "Vzz_1e21_V_per_m2": -25.9, "asymmetry": 0.81, "Vzz_axis": "along a"}}}, "ground_state": {"method": "r²SCAN", "program": "dft", "energy_above_hull_meV_per_atom": 18, "magnetic_order": "none"}, "notes_on_the_results": {"notes": ["The parameters are for atoms at rest. Velocities are for the γ ray of 77.3 keV. The splitting has the sign of eQVzz, for the ground level's tabulated quadrupole moment Q of +547 mb (Stone, IAEA, INDC(NDS)-0833, 2021). A site's number counts its element's sites in the structure's order.", "At Au1 the isomer shift comes out as +6.97 mm/s.", "At Au2 the isomer shift comes out as +6.52 mm/s.", "By Löwdin's projections in the DFT code, Au1's d orbitals hold 9.59 electrons, and dxy + dx²−y² − (dxz + dyz)/2 − dz² is −0.01, with z along the axis of Vzz; Au2's d orbitals hold 9.55 electrons, and dxy + dx²−y² − (dxz + dyz)/2 − dz² is +0.03, with z along the axis of Vzz. These counts move charge from anions to cations, so they compare only between sites with like neighbours, and to about 0.03 electron. A positive imbalance makes Vzz more positive, but uneven p orbitals, which aren't counted, often outweigh it.", "The isomer shift is against a source in Pt, from the density at the nucleus by a straight line that is fitted to the measured shifts of 12 sites. It misses those by nearly a fifth of their range, so the shift isn't given as a value."]}, "run_times": {"this_property": ["r²SCAN single point with electric field gradients (12 atoms, 768 k-points): 4.0 min on 4 vCPUs (Intel Xeon).", "r²SCAN single point with electric field gradients on a coarser k-mesh as a check (12 atoms, 360 k-points): 73 s on 4 vCPUs (Intel Xeon).", "r²SCAN single point (12 atoms, 360 k-points): 23 s on 16 vCPUs (AMD EPYC).", "Together these used 27 vCPU-minutes."]}}